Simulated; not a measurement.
{"formula": "HfOsIrGa", "space_group": "F-43m", "property": "effective masses", "method": {"name": "r²SCAN without spin–orbit coupling or phonons, as the bare bands' conductivity masses, averaged over each edge's carriers at 300 K", "program": "The DFT code and BoltzTraP2 26.3.1", "known_error": "Our tests don't cover masses that fail their checks, or that are from a gap under 0.1 eV."}, "notes": ["Carrier masses, by BoltzTraP2 on the DFT code's bands in r²SCAN without spin–orbit coupling, whose gap is 0.08 eV. They are averaged over the carriers in all of a band edge's valleys at 300 K, with one relaxation time. Below, k is in the reciprocal axes of the conventional cell. The figures in these notes are only a guide, and aren't given as values.", "The remaining notes are on the crystal's structure and ground state.", "In an intermetallic compound, boride, carbide or silicide of a transition metal, the gap in r²SCAN can be too wide as well as too narrow."], "caution": "Some of these results are doubtful; see the notes after them.", "structure": {"cell": {"a": 6.277}, "sites": [["Hf", "4a", 0, 0, 0], ["Os", "4c", 0.25, 0.25, 0.25], ["Ir", "4d", 0.75, 0.75, 0.75], ["Ga", "4b", 0.5, 0.5, 0.5]], "relaxed_in": "r²SCAN", "starting_structure": "a calculated one from the Alexandria database"}, "values": {"electron_mass_mₑ": null, "hole_mass_mₑ": null}, "ground_state": {"method": "r²SCAN", "program": "dft", "energy_above_hull_meV_per_atom": 25, "magnetic_order": "none"}, "notes_on_the_results": {"notes": ["Electrons, whose edge lies at a point near k = (0.67, 0, 0): 0.49 mₑ in all directions. Their density-of-states mass, with all bands and valleys, is 3.70 mₑ. At the edge's own wavevector, the next band lies 0.46 eV higher. Among the states within 0.1 eV of the edge, that vertical distance falls to zero.", "Holes, whose edge lies at Γ: 0.11 mₑ in all directions. Their density-of-states mass, with all bands and valleys, is 0.31 mₑ. Three bands meet at the edge, to within 5 meV.", "With a gap under 0.1 eV the masses are unsure, since a slight error in the levels could close it, or change a light mass greatly.", "The remaining notes are on the crystal's structure and ground state.", "Spin–orbit coupling takes the ground state's density of states at the Fermi level from 0.00 to 0.05 per eV per atom."]}, "run_times": {"this_property": ["r²SCAN single point with band energies, 7 runs (4 atoms, 9×9×9 k-mesh): from 7 s (bands at 45 k-points) to 24 s (bands at 320 k-points) on 4 vCPUs (Intel Xeon), summing to 1.9 min.", "BoltzTraP2, band interpolation and Boltzmann transport (4 atoms, 5 bands, 697 irreducible k-points): 41 s on 4 vCPUs (Intel Xeon).", "Together these used 10 vCPU-minutes."]}}